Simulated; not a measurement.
{"material": "amorphous Si₅₇B₂₅P₁₈ oxide", "family": "silicate glasses and oxynitrides", "design": {"base": "Si", "second": "P", "second_percent": 18, "third": "B", "third_percent": 25, "fourth": null, "fourth_percent": 0, "nitrogen": 0}, "nominal_atomic_percent": {"B": 8.43, "O": 66.27, "P": 6.07, "Si": 19.22}, "method": "One cell of this glass, which learned potentials quenched from the melt and DFT then relaxed. One cell's values scatter about the glass's. Springs kept the hot anions from pairing. So fast a quench leaves more disorder than a real glass has, and the composition may really crystallise or unmix. VASP then calculated the cells in r²SCAN+rVV10 at one k-point, without spin. A cell counts as relaxed if no force is over 0.15 eV/Å. A learned potential proposes how the ions follow a strain or a field, and directions in which it slides are pinned. That can leave one cell's modulus a fifth too high. The moduli are Voigt's averages, an upper bound. Neighbours are counted within 1.32 times the cation's usual distance to its three nearest anions, and their means are over the cations. The mean bond length averages each kind of bond's median. The formation energy is from the elements' crystals and molecules, whose runs had their own cutoff and k-meshes, with no correction. The electrons' responses are plain r²SCAN's. The spectrum is of independent electrons on a finer mesh, with the empty bands raised by HSE06's shift. Tauc's line is fitted where α is 30,000 to 200,000 per cm, and no gap is given where it ends well below the cells' lowest transitions. The index is at 633 nm, from ε∞ in a finite field, with that spectrum's dispersion.", "check_against_measurements": {"summary": "Against measurements on dense films and bulk glasses of oxides and oxynitrides, this method's mean error, and its root-mean-square error in a change, were: density 1% low and 5% (45 cases); Young's modulus 18% low and 21% (29 cases); index 1% high and 3% (34 cases); dielectric constant κ 3% low and 37% (76 cases); Tauc gap 13% low and 23% (31 cases, and 1 with no value). Over amorphous materials of all sorts, they were 1% high and 2% for 50 bond lengths, and 1% high and 13% for 53 coordination numbers. No formation energy or thermal conductivity was compared.", "properties": {"density": {"bar": "met", "least_change_taken_as_resolved": "12%"}, "Young's modulus": {"bar": "missed, with an error in a change of 21% (23% among films), against a bar of 11% and 64% for predicting no change", "least_change_taken_as_resolved": "26%"}, "refractive index": {"bar": "missed, with an error in a change of 4.1% among films, against a bar of 3.5% and 19% for predicting no change", "least_change_taken_as_resolved": "7%"}, "dielectric constant κ": {"bar": "missed, with an error in a change of 37% (45% among films), against a bar of 15% and 90% for predicting no change", "least_change_taken_as_resolved": "57%"}, "Tauc gap": {"bar": "missed, with an error in a change of 23%, against a bar of 9% and 39% for predicting no change", "least_change_taken_as_resolved": "26%"}, "mean bond length": {"bar": "missed, with an error in a change of 2.7% among films, against a bar of 2% and 22% for predicting no change", "least_change_taken_as_resolved": "4%"}, "mean coordination number": {"bar": "missed, with an error in a change of 13% (15% among films), against a bar of 10% and 69% for predicting no change", "least_change_taken_as_resolved": "17%"}}}, "atoms_in_the_cell": {"B": 10, "O": 68, "P": 6, "Si": 19}, "density_g_per_cm3": 2.117, "youngs_modulus_gpa": 49.637, "mean_coordination": 3.714, "mean_bond_length_angstrom": 1.545, "formation_energy_ev_per_atom": -2.712, "bulk_modulus_gpa": 32.862, "shear_modulus_gpa": 19.883, "failures": [], "structure_from_the_learned_potential": {"cubic_cell_side_angstrom": 11.43, "positions_angstrom": {"B": [[10.546, 6.815, 10.558], [0.95, 10.306, 0.876], [2.662, 9.328, 8.362], [3.534, 6.111, 9.733], [2.351, 5.284, 1.412], [3.493, 8.611, 4.061], [10.628, 1.496, 9.978], [4.832, 2.013, 1.273], [6.141, 6.817, 4.491], [7.762, 9.861, 10.783]], "O": [[8.986, 4.035, 0.346], [10.212, 5.878, 2.039], [11.295, 3.597, 1.394], [10.368, 2.941, 6.362], [8.48, 1.922, 1.851], [7.958, 6.534, 8.61], [0.199, 0.951, 5.108], [6.181, 9.917, 2.691], [7.071, 10.948, 10.445], [9.685, 6.745, 6.81], [1.797, 4.844, 2.597], [11.029, 10.189, 0.958], [7.897, 8.799, 9.892], [0.72, 7.703, 2.641], [3.463, 1.499, 0.864], [10.354, 7.922, 11.273], [5.592, 7.79, 8.983], [2.603, 0.725, 9.531], [2.038, 10.705, 5.758], [7.322, 8.702, 7.286], [2.897, 11.344, 2.867], [6.828, 10.083, 5.141], [3.501, 3.11, 9.741], [9.661, 8.389, 2.342], [4.911, 2.659, 5.258], [1.503, 9.998, 8.606], [11.396, 0.397, 9.718], [2.664, 5.607, 8.829], [4.791, 2.349, 2.668], [10.47, 2.468, 9.011], [1.412, 0.17, 0.845], [2.431, 1.821, 5.537], [2.717, 8.331, 7.464], [4.463, 5.393, 10.403], [5.793, 0.982, 0.963], [5.144, 6.242, 4.095], [10.875, 5.587, 11.001], [1.648, 6.166, 6.482], [9.586, 4.699, 8.185], [3.4, 7.461, 10.007], [9.234, 8.981, 5.565], [2.656, 4.331, 0.49], [5.082, 3.224, 0.471], [0.312, 8.356, 6.227], [10.386, 6.932, 9.145], [2.483, 6.605, 1.1], [0.752, 4.143, 7.864], [4.059, 1.715, 7.581], [7.511, 2.074, 10.758], [4.56, 9.299, 4.62], [5.203, 0.248, 4.36], [3.333, 8.487, 2.73], [10.422, 6.916, 4.407], [5.144, 8.989, 11.194], [2.6, 7.987, 4.874], [1.772, 9.212, 0.782], [1.043, 0.928, 7.407], [9.485, 1.815, 4.098], [1.65, 2.05, 2.465], [3.825, 9.629, 9.086], [5.255, 1.104, 9.764], [0.178, 3.428, 4.069], [7.097, 1.945, 3.939], [7.195, 7.433, 4.971], [10.011, 1.604, 11.17], [3.167, 4.044, 6.722], [8.477, 4.023, 3.323], [8.518, 9.805, 0.476]], "P": [[8.354, 2.567, 3.282], [4.543, 8.527, 9.957], [5.685, 10.24, 4.017], [9.41, 6.21, 8.201], [2.462, 0.841, 1.827], [1.502, 0.619, 5.914]], "Si": [[1.292, 0.152, 8.837], [0.925, 3.469, 2.624], [2.094, 8.005, 1.829], [8.723, 2.43, 0.308], [3.689, 2.58, 6.286], [9.873, 9.081, 0.901], [3.881, 1.65, 9.188], [6.368, 0.908, 10.908], [10.724, 3.499, 7.827], [2.093, 4.974, 7.468], [10.639, 7.194, 2.841], [10.78, 2.337, 4.912], [3.973, 3.957, 11.036], [10.315, 4.77, 0.894], [5.464, 1.818, 3.985], [7.166, 8.026, 8.714], [10.335, 7.817, 5.715], [7.63, 8.83, 5.714], [1.835, 7.758, 6.241]]}}, "structure_relaxed_by_dft": {"cubic_cell_side_angstrom": 11.453, "positions_angstrom": {"B": [[10.57, 6.824, 10.582], [0.985, 10.293, 0.875], [2.638, 9.339, 8.39], [3.557, 6.122, 9.755], [2.387, 5.267, 1.417], [3.481, 8.633, 4.101], [10.651, 1.522, 10.007], [4.849, 2.007, 1.264], [6.125, 6.842, 4.515], [7.8, 9.879, 10.786]], "O": [[9.013, 4.039, 0.354], [10.223, 5.882, 2.044], [11.335, 3.616, 1.396], [10.407, 2.967, 6.378], [8.499, 1.938, 1.873], [7.967, 6.554, 8.597], [0.193, 0.955, 5.139], [6.12, 9.971, 2.712], [7.098, 10.966, 10.453], [9.708, 6.782, 6.825], [1.845, 4.808, 2.603], [11.088, 10.192, 0.942], [7.915, 8.811, 9.898], [0.731, 7.67, 2.639], [3.477, 1.498, 0.858], [10.398, 7.934, 11.295], [5.6, 7.819, 8.976], [2.639, 0.725, 9.524], [2.026, 10.732, 5.775], [7.351, 8.738, 7.295], [2.937, 11.388, 2.879], [6.813, 10.109, 5.147], [3.533, 3.113, 9.75], [9.7, 8.411, 2.338], [4.899, 2.689, 5.253], [1.491, 10.035, 8.639], [11.449, 0.441, 9.751], [2.676, 5.624, 8.854], [4.807, 2.343, 2.665], [10.463, 2.486, 9.035], [1.466, 0.131, 0.841], [2.43, 1.817, 5.552], [2.665, 8.327, 7.511], [4.489, 5.397, 10.419], [5.801, 0.97, 0.945], [5.123, 6.264, 4.138], [10.908, 5.594, 11.026], [1.611, 6.173, 6.519], [9.598, 4.726, 8.176], [3.437, 7.476, 10.04], [9.234, 9.003, 5.549], [2.672, 4.331, 0.467], [5.1, 3.224, 0.467], [0.296, 8.381, 6.218], [10.38, 6.937, 9.168], [2.532, 6.593, 1.128], [0.744, 4.156, 7.924], [4.083, 1.734, 7.579], [7.535, 2.067, 10.798], [4.536, 9.35, 4.66], [5.199, 0.268, 4.408], [3.319, 8.505, 2.77], [10.431, 6.929, 4.407], [5.169, 9.045, 11.173], [2.609, 7.992, 4.921], [1.794, 9.186, 0.787], [1.062, 0.942, 7.425], [9.489, 1.832, 4.128], [1.649, 2.027, 2.435], [3.818, 9.638, 9.089], [5.288, 1.11, 9.763], [0.19, 3.408, 4.065], [7.1, 1.945, 3.943], [7.179, 7.466, 4.985], [10.035, 1.617, 11.205], [3.139, 4.05, 6.741], [8.471, 4.026, 3.349], [8.57, 9.828, 0.447]], "P": [[8.361, 2.572, 3.303], [4.558, 8.555, 9.955], [5.655, 10.283, 4.046], [9.422, 6.234, 8.203], [2.485, 0.832, 1.819], [1.498, 0.622, 5.933]], "Si": [[1.305, 0.169, 8.861], [0.941, 3.453, 2.62], [2.112, 7.989, 1.844], [8.745, 2.435, 0.322], [3.681, 2.598, 6.291], [9.916, 9.099, 0.893], [3.912, 1.656, 9.19], [6.392, 0.896, 10.919], [10.735, 3.516, 7.856], [2.078, 4.988, 7.508], [10.659, 7.202, 2.838], [10.8, 2.346, 4.93], [3.997, 3.962, 11.05], [10.344, 4.78, 0.894], [5.466, 1.828, 3.996], [7.179, 8.049, 8.72], [10.341, 7.839, 5.709], [7.631, 8.863, 5.717], [1.81, 7.764, 6.266]]}}, "run_times": ["melt and quench on the learned potential PET-MAD-S 1.6 (with VASP's single points, to correct its pressure), 6 runs (98 to 103 atoms): 6,171 to 9,609 s each on 4 vCPUs (AMD EPYC).", "r²SCAN+rVV10 relaxation in VASP, 6 runs (98 to 103 atoms): 312 to 1,054 s each on 16 vCPUs (AMD EPYC).", "r²SCAN response to a field in VASP, 4 runs (98 atoms): 762 to 2,089 s each on 16 vCPUs (AMD EPYC, Intel Xeon).", "r²SCAN response to a field in VASP (again, by damped steps, as the Born charges had missed their sum rule), 3 runs (98 atoms): 1,908 to 2,510 s each on 16 vCPUs (AMD EPYC).", "r²SCAN+rVV10 force constants in VASP, 4 runs (98 atoms): 414 to 795 s each on 16 vCPUs (AMD EPYC, Intel Xeon).", "r²SCAN+rVV10 elastic constants in VASP, 6 runs (98 to 103 atoms): 766 to 1,281 s each on 16 vCPUs (AMD EPYC).", "HSE06 levels in VASP, 4 runs (98 atoms): 135 to 158 s each on 16 vCPUs (AMD EPYC, Intel Xeon).", "r²SCAN optical spectrum in VASP, 4 runs (98 atoms): 509 to 790 s each on 16 vCPUs (AMD EPYC)."]}